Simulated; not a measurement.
{"formula": "Pd6Zn2P", "space_group": "P-62m", "property": "relaxed structure and formation energy", "method": {"name": "r²SCAN", "program": "dft", "known_error": "On alloys and other crystals with few anions or none in our tests, it missed measured formation enthalpies by 0.05 eV per atom and volumes by 1.5% on average. Its competing phases and elements may have used any of our builds. Put on one zero, their energies agreed within 0.13 meV per atom in nine of ten, but about one magnetic run in fifty ended in another state."}, "notes": ["A learned potential took the relaxation's first steps, and DFT finished it. No distortion of lower symmetry was looked for, except any that an order of spins or orbitals brings, so the crystal may be unstable against one.", "The hull is built from a list of measured and predicted phases of these elements, in the same method. Most of those were relaxed by a learned potential and then loosely by DFT, which in a few left the potential's cell as it was.", "In our tests the cohesive energies of 22 transition metals missed by 0.4 eV per atom on average, and a compound carries its elements' errors in proportion.", "The states at the Fermi level are averaged over about 0.1 eV.", "A label such as Pd1 counts that element's sites, in the structure's order.", "The formation energy is relative to fcc Pd (ferromagnetic in r²SCAN, unlike the real metal; the moments lower that metal by about 10 meV per Pd atom), hcp Zn and black P (measured enthalpies usually start from red P or else from white P, which lies higher).", "Our list of phases has no other structure of this formula, so none was compared."], "values": {"formation_energy_eV_per_atom": -0.472, "energy_above_hull_meV_per_atom": 56, "cohesive_energy_eV_per_atom": 3.91, "band_gap_eV": 0.0, "states_at_fermi_level_per_eV_per_atom": 0.41, "unenhanced_sommerfeld_coefficient_mJ_per_K2_per_mol_of_atoms": 0.98, "density_g_per_cm3": 10.21, "volume_Å3_per_atom": 14.46, "magnetic_order": "none", "dimensions_of_bonding": 3, "is_polar": false, "nearest_neighbours_Å": {"Pd–P": 2.35, "Pd–Zn": 2.58}, "neighbours": {"Pd1": "2 P at 2.35 Å, 2 Zn at 2.58 Å and 8 Pd (2 at 2.87, 4 at 2.89 and 2 at 2.91 Å)", "Pd2": "4 Zn at 2.64 Å, 1 P at 2.72 Å and 6 Pd (2 at 2.87 and 4 at 2.89 Å)", "Zn": "9 Pd (3 at 2.58 and 6 at 2.64 Å)", "P": "9 Pd (6 at 2.35 and 3 at 2.72 Å)"}, "shortest_distances_of_other_pairs_Å": {"Zn–Zn": 3.3}, "lowest_mixture_of_other_formulas": [{"formula": "Pd5ZnP", "space_group": "P4/mmm", "share_of_atoms": 0.778, "formation_energy_eV_per_atom": -0.509, "structure_is_from": "the Materials Project"}, {"formula": "PdZn", "space_group": "P4/mmm", "share_of_atoms": 0.222, "formation_energy_eV_per_atom": -0.596, "structure_is_from": "the Materials Project"}], "energy_above_that_mixture_meV_per_atom": 56}, "structure": {"cell": {"a": 6.746, "c": 3.304}, "sites": [["Pd", "3f", 0.2488, 0, 0], ["Pd", "3g", 0.5973, 0, 0.5], ["Zn", "2c", "1/3", "2/3", 0], ["P", "1b", 0, 0, 0.5]], "relaxed_in": "r²SCAN", "before_relaxation": {"source": "a calculated one from the Alexandria database", "space_group": "P-62m", "cell": {"a": 6.842, "c": 3.304}, "sites": [["Pd", "3f", 0.2487, 0, 0], ["Pd", "3g", 0.5988, 0, 0.5], ["Zn", "2c", "1/3", "2/3", 0], ["P", "1b", 0, 0, 0.5]]}}, "notes_on_the_results": {"notes": ["No lower state came from starting with parallel spins."]}, "run_times": {"relaxation_and_ground_state": ["The learned potential PET-MAD, first guess at the structure, which DFT may not use (9 atoms): 17 s on 4 vCPUs (Intel Xeon).", "r²SCAN single point, 5 runs (9 atoms): from 9 s (297 k-points, light settings) to 21 s (960 k-points) on 4 vCPUs (Intel Xeon), summing to 79 s.", "r²SCAN relaxation (9 atoms, 324 k-points, 7 steps): 27 s on 4 vCPUs (Intel Xeon).", "r²SCAN relaxation (9 atoms, 960 k-points, 6 steps): 11 s on 16 vCPUs (AMD EPYC).", "r²SCAN single point with band energies (9 atoms, 432 k-points, bands at 162 k-points): 23 s on 4 vCPUs (AMD EPYC).", "Together these used 13 vCPU-minutes."]}}